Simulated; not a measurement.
{"formula": "Cr4ZnAlC2", "space_group": "P-6m2", "property": "Bader charges", "method": {"name": "r²SCAN, with Bader's analysis of the density", "program": "our DFT code", "known_error": "In our tests on over 100 crystals, our DFT code's and VASP's mean charges of an element differed by 0.01 e in the median, and by about 0.3 e at most, in perchlorates, where our DFT code's match a calculation with all the electrons."}, "notes": ["Sites are numbered by element in the order of the structure's list, and are given only where an element's atoms differ by 0.05 e or more.", "A Bader charge is not an oxidation state: in a salt it's usually smaller, and in an alloy it also counts how the atoms share the space.", "Our own script averages the atoms' charges, and gives any maximum of the density on a bond between two like atoms of a non-metal or metalloid to those atoms.", "Electrons between the atoms, as in an electride, count as an atom's unless the density has a maximum there.", "The remaining notes are on the crystal's structure and ground state.", "r²SCAN puts the magnetic metals Cr, Fe and Co too low in energy beside many of their compounds, so one that has been made can seem unstable, most of all where that element is among its competing phases.", "r²SCAN can give a metal moments that are too large, or that the real one lacks, and can choose the wrong order."], "caution": "The crystal's structure or ground state is in some doubt; see the notes after the results.", "values": {"mean_charges_e": {"Cr": 0.77, "Zn": -0.32, "Al": 0.31, "C": -1.53}, "charges_of_unlike_sites_e": {"Cr1": 0.6, "Cr2": 0.93}, "mean_basin_volumes_Å3": {"Cr": 10.6, "Zn": 15.6, "Al": 13.4, "C": 9.5}}, "structure": {"cell": {"a": 2.849, "c": 12.833}, "sites": [["Cr", "2g", 0, 0, 0.3361], ["Cr", "2h", "1/3", "2/3", 0.1653], ["Zn", "1a", 0, 0, 0], ["Al", "1d", "1/3", "2/3", 0.5], ["C", "2i", "2/3", "1/3", 0.2503]], "relaxed_in": "r²SCAN", "starting_structure": "a calculated one, made by putting other elements into a structure from the Materials Project or the Crystallography Open Database and relaxing it with the learned potential PET-OMat"}, "ground_state": {"method": "r²SCAN", "program": "our DFT code", "energy_above_hull_meV_per_atom": 38, "magnetic_order": "antiferromagnetic"}, "notes_on_the_results": {"notes": ["The remaining notes are on the crystal's structure and ground state.", "In its magnetic order, a distortion strains the crystal by up to 0.4% and shifts atoms by up to 0.04 Å, which is averaged out in the structure that is given."]}, "run_times": {"this_property": ["Our DFT code, r²SCAN single point with Bader charges (16 atoms, 480 k-points, spin-polarised): 55 s on 16 vCPUs (AMD EPYC)."]}}